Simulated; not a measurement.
{"formula": "MgAl2O4", "space_group": "Fd-3m", "property": "an insulator's quasiparticle gap, as photoemission measures it", "method": {"name": "a repeat of G₀W₀, starting from the crystal as relaxed in r²SCAN", "program": "VASP 6.6.1", "settings": {"start": "r²SCAN"}, "as_run": ["G₀W₀ was repeated only on a coarser k-mesh and with the smaller bases, with no estimate of the repeat's own error. The corrections for finer meshes and for the largest basis are our DFT code's in both results, and are unchecked."], "by_quantity": ["band gap, least direct gap: G₀W₀ from r²SCAN"], "the_first_calculation_in_general": "One step of many-body perturbation theory corrects a starting functional's band edges for screened exchange and correlation. Excitons, phonons and spin–orbit coupling, which usually lower absorption edges, are left out. Started from r²SCAN it averaged 0.1 eV above 24 simple solids' measured gaps, and started from HSE06 0.3, scattering by 0.2. From r²SCAN, shallow filled d levels left gaps too narrow, by 1.4 eV in CuCl and 0.5 in ZnO, probably partly because our basis is incomplete. Our DFT code calculates the quasiparticle levels. Our own scripts extrapolate them in plane waves and k-points, interpolate the corrections onto the crystal's denser bands, and for heavy atoms may estimate spin–orbit coupling from its effect in r²SCAN."}, "notes": ["VASP repeated G₀W₀ from r²SCAN on the ground state's structure, with its own PAW files, on 16 k-points. VASP also repeated the runs that extrapolate the basis, up to a cutoff of 260 eV in the screening, on a coarse mesh. The corrections for finer meshes and higher cutoffs are our DFT code's."], "caution": "Some of these results are doubtful; see the notes after them.", "values": {"band_gap_by_G₀W₀_from_r²SCAN_in_eV": 8.8, "least_direct_gap_by_G₀W₀_from_r²SCAN_in_eV": 8.8, "excess_of_the_least_direct_gap_over_the_band_gap_by_G₀W₀_from_r²SCAN_in_eV": 0}, "structure": {"origin_choice": 2, "cell": {"a": 8.084}, "sites": [["Mg", "8a", 0.125, 0.125, 0.125], ["Al", "16d", 0.5, 0.5, 0.5], ["O", "32e", 0.2636, 0.2636, 0.2636]], "relaxed_in": "r²SCAN", "starting_structure": "a measured one from the Crystallography Open Database"}, "notes_on_the_results": {"notes": ["Band gap by G₀W₀: 8.80 eV with VASP's runs in place of those of our DFT code, against 8.74 from our DFT code alone.", "G₀W₀ was repeated only on a coarser k-mesh and with the smaller bases, with no estimate of the repeat's own error. The corrections for finer meshes and for the largest basis are our DFT code's in both results, and are unchecked."]}, "run_times": {"this_calculation": ["VASP, G₀W₀@r²SCAN quasiparticle energies with their ground state, 4 runs (14 atoms): from 67 s (4 k-points, 336 bands, 100 eV screening cutoff) to 3.0 min (4 k-points, 1,296 bands, 260 eV screening cutoff) on 16 vCPUs (AMD EPYC), summing to 7.1 min."]}}